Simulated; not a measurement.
{"formula": "Cs3TlV2O8", "space_group": "P-3m1", "property": "effective masses", "method": {"name": "r²SCAN without spin–orbit coupling or phonons, as the bare bands' conductivity masses, averaged over each edge's carriers at 300 K", "program": "The DFT code and BoltzTraP2 26.3.1"}, "notes": ["A carrier's mass is the harmonic mean over directions.", "The distance to the next band is the least at one k-point, among the states within 0.1 eV of the edge.", "Values are capped at 50 mₑ. A heavier mass is only rough, and the interpolation's noise can make it far too light.", "The remaining notes are on the crystal's structure and ground state.", "In a chromate or an alkali metal's vanadate, the gap in r²SCAN can be too wide, as four were by 15 to 23% in our tests."], "caution": "Some of these results are doubtful; see the notes after them.", "structure": {"cell": {"a": 6.071, "c": 8.265}, "sites": [["Cs", "1a", 0, 0, 0], ["Cs", "2d", "1/3", "2/3", 0.2746], ["Tl", "1b", 0, 0, 0.5], ["V", "2d", "1/3", "2/3", 0.7199], ["O", "2d", "1/3", "2/3", 0.9202], ["O", "6i", 0.1763, 0.8237, 0.6555]], "relaxed_in": "r²SCAN", "starting_structure": "a calculated one from the Alexandria database"}, "values": {"electron_mass_mₑ": 11, "electron_masses_by_direction_mₑ": {"in the ab plane": 7.1, "along c": "over 50"}, "electron_density_of_states_mass_mₑ": 20, "effective_density_of_conduction_states_at_300_K_per_cm3": 2.2e+21, "conduction_bottom_at": "K", "distance_to_the_next_conduction_band_eV": 1.16, "hole_mass_mₑ": 3.9, "hole_masses_by_direction_mₑ": {"in the ab plane": 4.1, "along c": 3.6}, "hole_density_of_states_mass_mₑ": 12, "effective_density_of_valence_states_at_300_K_per_cm3": 1.1e+21, "valence_top_at": "A", "distance_to_the_next_valence_band_eV": 0.0}, "ground_state": {"method": "r²SCAN", "program": "dft", "energy_above_hull_meV_per_atom": 22, "magnetic_order": "none"}, "notes_on_the_results": {"notes": ["Electrons, whose edge lies at K: 7.12 mₑ in the ab plane and 490 along c, with a harmonic mean of 10.6. Their density-of-states mass, with all bands and valleys, is 19.7 mₑ. At the edge's own wavevector, the next band lies 1.33 eV higher. Among the states within 0.1 eV of the edge, that vertical distance falls to about 1.16 eV.", "Two bands meet at the valence top, to within 5 meV."], "on_the_method": {"known_error": "We have no test on bands as narrow as its electrons' and holes', whose masses depend strongly on the functional, and whose real carriers often hop as small polarons."}}, "run_times": {"this_property": ["r²SCAN single point with band energies, 2 runs (14 atoms, 36 k-points): 6 s (bands at 1 k-point) and 15 s (bands at 31 k-points) on 4 vCPUs (Intel Xeon).", "r²SCAN single point with band energies, 4 runs (14 atoms, 36 k-points): from 11 s (bands at 100 k-points) to 27 s (bands at 320 k-points) on 16 vCPUs, summing to 71 s.", "BoltzTraP2, band interpolation and Boltzmann transport (14 atoms, 6 bands, 298 irreducible k-points): 4 s on 4 vCPUs (AMD EPYC).", "Together these used 21 vCPU-minutes."]}}